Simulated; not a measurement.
{"formula": "C16H13NO3S2", "space_group": "P2_1", "property": "refractive index and optical absorption", "method": {"name": "r²SCAN+rVV10 by independent particles, moved to HSE06's gap, without excitons, local fields, phonons or spin–orbit coupling", "program": "dft", "known_error": "In our tests on three crystals of molecules or rare-gas atoms the refractive index was 6 to 9% too high, partly because their relaxed cells are denser than the measured ones."}, "notes": ["Local fields, which are strong in a molecule or a molecular ion, would lower the index most along its bonds, and can halve the birefringence, though they hardly changed a carbonate's.", "The onsets rest on HSE06's gap, which is too narrow in such crystals, and leave out excitons, which lower a real edge and so take back much of that error, or reverse it. In our two tests, that gap lay 0.3 and 0.4 eV above the measured edge of absorption.", "Coordinates of k are in the reciprocal axes of the conventional cell.", "The remaining notes are on the crystal's structure and ground state.", "In a crystal of molecules, the gap in r²SCAN+rVV10 was typically 35 to 45% narrower than by G₀W₀ in our tests."], "values": {"refractive_index_at_long_wavelengths": 1.88, "electronic_permittivity": 3.53, "refractive_index_at_589_nm": 1.96, "refractive_index_at_589_nm_by_polarisation": {"at 20° from c": 1.88, "along b": 1.93, "at 35° from a": 2.07}, "birefringence_at_long_wavelengths": 0.125, "birefringence_at_589_nm": 0.182, "abbe_number": 13, "onset_of_direct_absorption_at_1_per_μm_eV": 3.37, "onset_above_band_gap_eV": 0.01, "onset_of_direct_absorption_at_10_per_μm_eV": 3.37, "direct_absorption_at_589_nm_per_μm": 0, "efficiency_of_an_ideal_solar_cell_0.5_μm_thick_by_direct_absorption_percent": 1.9}, "structure": {"cell": {"a": 10.339, "b": 5.606, "c": 12.376, "beta": 105.2}, "sites": [["C", "2a", 0.011, 0.0069, 0.1634], ["C", "2a", 0.0216, 0.3265, 0.9152], ["C", "2a", 0.0878, 0.6684, 0.8248], ["C", "2a", 0.1531, 0.3026, 0.9815], ["C", "2a", 0.1789, 0.0393, 0.7296], ["C", "2a", 0.22, 0.6485, 0.8921], ["C", "2a", 0.2508, 0.4611, 0.9697], ["C", "2a", 0.3002, 0, 0.801], ["C", "2a", 0.3004, 0.7216, 0.3687], ["C", "2a", 0.3147, 0.672, 0.2621], ["C", "2a", 0.3249, 1, 0.5328], ["C", "2a", 0.3297, 0.8079, 0.8826], ["C", "2a", 0.344, 0.9397, 0.4196], ["C", "2a", 0.3734, 0.8385, 0.2061], ["C", "2a", 0.4015, 0.1063, 0.3626], ["C", "2a", 0.4168, 0.0565, 0.2567], ["H", "2a", 0.0554, 0.702, 0.076], ["H", "2a", 0.1122, 0.0222, 0.2169], ["H", "2a", 0.1141, 0.0216, 0.4757], ["H", "2a", 0.1792, 0.1575, 0.0411], ["H", "2a", 0.255, 0.5914, 0.4124], ["H", "2a", 0.28, 0.5026, 0.2227], ["H", "2a", 0.3282, 0.8381, 0.5831], ["H", "2a", 0.3545, 0.4409, 0.0173], ["H", "2a", 0.383, 0.117, 0.7985], ["H", "2a", 0.3866, 0.7997, 0.1237], ["H", "2a", 0.4029, 0.1228, 0.5774], ["H", "2a", 0.434, 0.2763, 0.4022], ["H", "2a", 0.4628, 0.1852, 0.213], ["O", "2a", 0.0217, 0.3186, 0.5873], ["O", "2a", 0.2623, 0.4371, 0.6618], ["O", "2a", 0.4449, 0.7783, 0.9414], ["N", "2a", 0.1946, 0.1216, 0.5172], ["S", "2a", 0.0343, 0.8828, 0.721], ["S", "2a", 0.1621, 0.2582, 0.6223]], "relaxed_in": "r²SCAN+rVV10", "starting_structure": "a measured one from the Crystallography Open Database"}, "ground_state": {"method": "r²SCAN+rVV10", "program": "dft", "energy_above_hull_meV_per_atom": 234, "magnetic_order": "none"}, "notes_on_the_results": {"notes": ["Every transition is moved up by 0.67 eV, which makes the least direct gap 3.37 eV, as in HSE06. That is also its band gap, to within 0.02 eV.", "The transition across r²SCAN+rVV10's least direct gap, at a point near k = (0.08, 0.45, −0.14), is weak: its Kane energy 2|p|²/m is 0.34 eV, as a mean over polarisations. Several states lie at each end, and the Kane energy is summed over those at one end. The first transition at that point whose mean Kane energy is 1 eV or more lies 0.98 eV higher. But absorption is strong just above that gap, so the transition across the least direct gap doesn't describe the edge.", "Some polarisation reaches 1 per μm at 3.37 eV, and at 3.64 eV all of them do, a spread of 0.27 eV. The first polarisation lies at 29° from a and the last at 10° from c, 86° apart.", "Up to 10 eV, the mean ε₂, smoothed by 0.1 eV, has peaks of 2.0 at 3.5 eV, 3.0 at 4.7 eV and 5.8 at 6.0 eV.", "The remaining notes are on the crystal's structure and ground state.", "Its volume ends 7% smaller than in the measured structure from which it began. The calculation leaves out thermal and zero-point expansion."]}, "run_times": {"this_property": ["HSE06 single point with band energies (70 atoms, 18 k-points, bands at 10 k-points): 1.8 min on 32 vCPUs (Intel Xeon).", "r²SCAN+rVV10 single point with independent-particle optics (70 atoms, 30 k-points, 280 bands, k·p interpolation between the k-points): 1.9 min on 16 vCPUs (Intel Xeon).", "r²SCAN+rVV10 single point with independent-particle optics (70 atoms, 30 k-points, 1 k-point for the optics, 98 empty bands): 77 s on 16 vCPUs (Intel Xeon).", "Together these used 1.8 vCPU-hours."]}}